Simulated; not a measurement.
{"formula": "Ba2YbBiO6", "space_group": "R-3", "property": "lattice thermal conductivity", "of": {"temperature_K": 300}, "method": {"name": "the phonons' Boltzmann equation with three-phonon, four-phonon and isotope scattering but none by spins, and wave-like tunnelling between branches, on forces from r²SCAN", "program": "The DFT code, phono3py 4.13 and FourPhonon 1.3, with our own scripts for the force constants", "known_error": "In our test of r²SCAN near 300 K on 44 crystals that are bonded in three dimensions, it lay typically 13% above single crystals' measured values and 50% above polycrystals', and one in ten was off by a factor of 2. None of those was a metal or a magnet, or held hydrogen."}, "notes": ["The crystal is taken as perfectly ordered, and any mixing of its elements on one kind of site, as in a solid solution, would usually lower the conductivity, and greatly if their masses differ widely.", "The conductivity is a mean over directions, for the perfect lattice as it is at 0 K, whether or not that survives to this temperature.", "The force constants were fitted to the forces in 70 randomly displaced supercells, with Born charges found by perturbation theory with PBEsol+U, on the crystal as relaxed in that, with a U of 5.4 eV on Yb.", "The strongest bonds set the cubic forces' share, which says little of a loosely held atom.", "The carriers' medians are weighted by the heat that each mode carries, and that of the free path needn't be the product of the other two. These medians follow whichever modes still carry the heat, so more scattering can raise them.", "Branches are counted from the lowest at each wavevector.", "The phonons' mesh has 1,215 wavevectors, and a listed mode's share of the heat is that of all its equivalent wavevectors together. The modes nearest Γ also stand for the longer waves that the mesh misses, so their shares, and those of the lowest frequencies, depend on the mesh. The four-phonon rates are sampled at random, so the lifetime and share of a mode that is scattered mostly that way can be far off.", "Tunnelling between branches is in the conductivity, and is left out of the shares of the heat and of the medians.", "The heat capacity and the diffusivity too are the vibrations' alone.", "Wavevectors q are in the reciprocal axes of the conventional cell.", "The vibrations are calculated without spin–orbit coupling, which can shift them with such heavy atoms.", "The remaining notes are on the crystal's structure and ground state.", "r²SCAN binds trivalent Yb too weakly, by about 0.6 eV for each Yb atom beyond its usual error, and divalent YbCl₂ by 0.4, in our tests against measurement. It also puts Yb's filled 4f levels too high, which narrows the gap of a compound of divalent Yb or closes it.", "Beside the open 4f shell of trivalent Ce, Eu or Yb, the gap in r²SCAN usually opens at the 4f levels, and was 4 to 8 times too narrow in our tests on five oxides.", "With spin–orbit coupling a gap in r²SCAN is usually too narrow, so it needn't be nearer the real one than the gap without.", "r²SCAN can choose the wrong magnetic order, or give one to a crystal that really has none."], "caution": "Some of these results are doubtful; see the notes after them.", "structure": {"cell": {"a": 6.056, "c": 14.709}, "sites": [["Ba", "6c", 0, 0, 0.2504], ["Yb", "3a", 0, 0, 0], ["Bi", "3b", 0, 0, 0.5], ["O", "18f", 0.0079, 0.4654, 0.2486]], "relaxed_in": "r²SCAN", "starting_structure": "a calculated one from the Materials Project"}, "values": {"conductivity_W_per_m_K": 2.2, "conductivity_by_axis_W_per_m_K": {"a": 2.1, "b": 2.1, "c": 2.3}, "isotopically_pure_conductivity_W_per_m_K": 2.2, "conductivity_in_100_nm_grains_W_per_m_K": 2.0, "conductivity_by_axis_within_one_100_nm_grain_W_per_m_K": {"a": 1.9, "b": 1.9, "c": 2.1}, "frequency_below_which_heat_is_carried_in_100_nm_grains_cm-1": {"50%": 101, "90%": 251}, "percent_of_heat_by_the_lowest_three_branches_in_100_nm_grains": 43, "lattice_thermal_diffusivity_mm2_per_s": 0.96, "isochoric_heat_capacity_MJ_per_m3_K": 2.27, "heat_carriers": {"median_free_path_nm": 4.6, "median_speed_km_per_s": 2.0, "median_lifetime_ps": 2.7, "percent_of_heat_capacity_that_carries_half_the_heat": 5.4}, "frequency_below_which_heat_is_carried_cm-1": {"50%": 85, "90%": 240}, "percent_of_heat_by_frequency_cm-1": {"0 to 50": 25, "50 to 100": 28, "100 to 150": 26, "150 to 200": 7, "200 to 250": 4, "250 to 300": 5, "over 300": 4}, "percent_of_heat_by_branch": {"1": 16, "2": 20, "3": 11, "4": 2, "5": 2, "6": 1, "7 to 30": 48}, "modes_that_carry_the_most_heat": [{"branch": 3, "at": "q = (1/9, 0, 1/5)", "equivalent_wavevectors": 6, "frequency_cm-1": 43, "speed_km_per_s": 5.0, "lifetime_ps": 8.8, "percent_of_heat": 2.6}, {"branch": 2, "at": "q = (0, 1/9, 1/5)", "equivalent_wavevectors": 6, "frequency_cm-1": 23, "speed_km_per_s": 2.7, "lifetime_ps": 18, "percent_of_heat": 1.6}, {"branch": 3, "at": "q = (0, 0, 1/5)", "equivalent_wavevectors": 2, "frequency_cm-1": 23, "speed_km_per_s": 5.0, "lifetime_ps": 21, "percent_of_heat": 1.5}, {"branch": 1, "at": "q = (1/9, 0, 0)", "equivalent_wavevectors": 6, "frequency_cm-1": 18, "speed_km_per_s": 2.9, "lifetime_ps": 9.1, "percent_of_heat": 1.1}, {"branch": 1, "at": "q = (0, 1/9, 1/5)", "equivalent_wavevectors": 6, "frequency_cm-1": 23, "speed_km_per_s": 2.8, "lifetime_ps": 12, "percent_of_heat": 1.1}, {"branch": 3, "at": "q = (1/9, 0, 2/5)", "equivalent_wavevectors": 6, "frequency_cm-1": 58, "speed_km_per_s": 4.7, "lifetime_ps": 5.3, "percent_of_heat": 1.1}, {"branch": 2, "at": "q = (1/9, 0, 0)", "equivalent_wavevectors": 6, "frequency_cm-1": 20, "speed_km_per_s": 2.9, "lifetime_ps": 7.1, "percent_of_heat": 0.9}, {"branch": 3, "at": "q = (1/9, 0, 0)", "equivalent_wavevectors": 6, "frequency_cm-1": 34, "speed_km_per_s": 4.7, "lifetime_ps": 2.8, "percent_of_heat": 0.9}], "heat_capacity_weighted_anharmonic_linewidth_percent_of_frequency": 3.4, "cubic_forces_at_classical_thermal_displacements_percent_of_harmonic": 16, "four_phonon_percent_of_heat_carrying_phonons_scattering": 23, "tunnelling_percent_of_conductivity": 15}, "ground_state": {"method": "r²SCAN", "program": "dft", "energy_above_hull_meV_per_atom": 0, "magnetic_order": "antiferromagnetic"}, "notes_on_the_results": {"notes": ["The forces are those of the antiferromagnetic state that was calculated, at 0 K. Its spins then have less symmetry than the crystal, so the fit averages the force constants over their domains, and misses the harmonic forces by 1.4%. Heat that the spins carry is left out, and so is their scattering of phonons. That scattering would lower the lattice's part, above all where the spins are disordered. In our test at 300 K, MnF₂, MnO and MnTe, and NiO and Fe₂O₃ with a U, came out at 0.7 to 1.4 times their measured conductivities, but Cr₂O₃ at 3.4 times.", "The conductivity would be 30% higher without four-phonon scattering, and 2% lower in the relaxation-time approximation.", "Our own correction for the longest sound waves, which phono3py's mesh samples poorly, gives 4% of the conductivity.", "The grains' walls are taken to scatter every phonon. The conductivity in grains includes 0.32 W/(m K) of tunnelling, which was calculated again with the walls' scattering added to the modes' widths. The values by axis within one grain include tunnelling.", "Tunnelling isn't calculated again for the mean values without four-phonon scattering and with one isotope of each element, but is held at 0.32 W/(m K).", "By the fitted force constants, the lowest optical mode at Γ is 37 cm⁻¹, with 94% of its kinetic energy on O; and the lowest mode of the waves that double the cell, at q = (0, 1/2, 1), is 62 cm⁻¹, with 61% of its kinetic energy on Ba and 39% on O. Under 40 cm⁻¹ the fit can be off by tens of cm⁻¹, and can hide a weak instability. A mode can be low because its atoms are heavy, so these shares needn't show which atom is held most loosely.", "The fitted force constants give no imaginary phonon.", "Its harmonic spectrum, by frozen waves, isn't settled, since shifts of the atoms by about 0.003 Å changed the energy or the moments by more than harmonic forces allow. So its stability isn't known, and the same may have spoilt the numbers here."]}, "run_times": {"this_property": ["Drawing of randomly displaced supercells: 2 s on 4 vCPUs (AMD EPYC).", "r²SCAN single point, 74 runs (spin-polarised): from 37 s (60 atoms, 6 k-points) to 4.2 min (100 atoms, 6 k-points) on 16 vCPUs (AMD EPYC), summing to 2.1 h.", "PBEsol+U single point, 4 runs (20 atoms, spin-polarised): from 22 s (18 k-points, light settings) to 4.2 min (36 k-points) on 4 vCPUs (AMD EPYC), summing to 6.4 min.", "PBEsol+U single point (20 atoms, 120 k-points, spin-polarised): 81 s on 16 vCPUs (AMD EPYC).", "PBEsol+U search for the lowest filling of the orbitals, 2 runs (20 atoms, 8 k-points, spin-polarised, light settings): 15 s to 3.0 min each on 4 vCPUs (AMD EPYC).", "PBEsol+U relaxation (20 atoms, 36 k-points, spin-polarised, 7 steps): 2.6 min on 16 vCPUs (AMD EPYC).", "PBEsol+U single point with band energies, 3 runs (20 atoms, 120 k-points, spin-polarised): from 56 s (bands at 15 k-points) to 70 s (bands at 131 k-points) on 16 vCPUs (AMD EPYC), summing to 3.2 min.", "PBEsol+U DFPT permittivity and Born charges with their ground state (20 atoms, 60 k-points, 144-point k-mesh for the field's response in a reduced basis, spin-polarised): 7.3 min on 16 vCPUs (AMD EPYC).", "phono3py and FourPhonon, phonon Boltzmann transport with three-phonon scattering and randomly sampled four-phonon processes, after a fit of force constants to given forces (10 atoms, 1,215 three-phonon q-points): 5.4 min on 16 vCPUs (AMD EPYC).", "Together these used 40 vCPU-hours."]}}